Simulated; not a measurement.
{"property": "capture of carriers at a defect's level", "host": "hexagonal La₂O₃", "formula": "La2O3", "space_group": "P-3m1", "defect": "F on a site of O", "symbol": "F_O", "level": "(+1/0)", "lies_on": "site 1 of O's 2 kinds (6 La at a mean 2.73 Å in the crystal)", "series": ["Capture at the levels of F_O in hexagonal La₂O₃", "Capture at the (+1/0) level of F_O in hexagonal La₂O₃, alone and with a neighbouring defect", "Capture at the (+1/0) level of defects on a site of O in hexagonal La₂O₃", "Capture at the (+1/0) level of F on an anion's site, in several hosts"], "method": "Every value is calculated by DFT, and not measured, in our plane-wave PAW DFT code. Each is under its method's name: the screened hybrid HSE06; DD-r²SCAN, which is r²SCAN with a share of 1/ε∞ = 0.225 of unscreened exact exchange; the middle-range hybrid HISS; or plain r²SCAN, whose gap is too narrow. The cell has 120 sites, on r²SCAN's lattice, with one mean-value k-point and smooth cutoffs centred on 510 eV (HSE06 and HISS) and 570 eV (DD-r²SCAN and r²SCAN). Each charge's start came from a search of many sites, shapes and spins in r²SCAN and HSE06, on an earlier build. HSE06 relaxed those starts. To find two states that a downhill path joins, one charge's structure is then given the other charge and relaxed. Each method relaxed both states at those spins, and followed each along the line through the minima, with closed shells kept unpolarised. Lower electronic states were searched for at both minima's structures, and not at the other points. The points take a looser SCF tolerance than the default, which moved a test's energy by under 0.2 meV. Where the carrier leaves its orbital on the defect, the difference of the two curves is extended as a straight line. Levels have Kumagai and Oba's correction (Phys. Rev. B 89, 195205), and count from that method's own band edges. The ions beyond the cell are added, as a second vibration that a point charge displaces, to the relaxation energies, Huang–Rhys factors, light, barriers and cross-sections. Cross-sections follow Alkauskas, Yan and Van de Walle (Phys. Rev. B 90, 075202), on each method's anharmonic curves. All take HSE06's electron–phonon coupling with the bands within 26 meV of the edge, uncorrected for the cell's charge, and a point charge's Sommerfeld factor at HSE06's harmonic mean mass. That analysis is by our own code. There is no spin–orbit coupling, dispersion term, vibrational entropy or narrowing of the gap by vibrations.", "lab_check": {"result": "This kind missed most of the marks that were set before it was compared with measurements. Only its levels passed. The figures are HSE06's, mostly for Si, Ge and GaN, and no gate oxide or silicon nitride was checked.", "levels": "Passed in HSE06 and DD-r²SCAN, and missed in the other two. 55 of 57 were found, and missed by 0.13 eV on average (10% of the gap), and by up to 0.67. DD-r²SCAN's missed by 0.13, HISS's by 0.18 and r²SCAN's by 0.28. Differences within a host missed by 0.14 eV, which is 90% of their mean size, though those over 0.2 eV had the right sign in 93% of pairs. The only three in oxides (Ga₂O₃ and ZnO) were all about 0.4 eV too shallow (34 to 71% of their depth). HSE06's gaps of GaN and AlN are 8% too narrow, and the other hybrids' 5 to 16% too wide. Oxides' gaps may be further off.", "relaxation_energies": "Missed. 20 were too large by 0.17 eV on average (53% of the measured mean), as an offset and not a factor, and the other hybrids' were larger still. In GaN about 0.07 eV of that comes from how the measured ones are defined. Changes within a host were good to 28%, and those over 0.1 eV had the right sign in 96% of pairs. Ten phonon energies were 37% too low, largely as they leave out the ions beyond the cell.", "light": "Missed. All 16 energies were too low, by 0.45 eV on average (17%; DD-r²SCAN's missed by 12% and HISS's by 11%) and by up to 1.3 in ZnO, though changes over 0.2 eV within a host all had the right sign. Ten widths in GaN were within 11% on average, but their order was unreliable.", "cross_sections": "Missed badly. 30 of 44 got a value. The 16 that release under three times their relaxation energy were off by a median factor of 10, and by up to 10⁵. The other 14 were off by a median factor of about 6,000, and by up to 10¹⁰ or more, nearly all too low, as were all 7 at attractive centres.", "barriers": "Missed. The cross-sections' own had a value for only 11, which missed by 0.02 eV on average, or as much as their size. Of the 16 classical barriers on the curves, 8 were under 0.1 eV, and the rest were 0.12 to 2.3 eV. So a high barrier or a small cross-section here doesn't show that the real capture is slow."}, "known_error": "A random sample, of 69 levels of 25 defects, was repeated in HSE06 in a cell about twice as large, at one k-point. In gaps over 2 eV the levels moved by 0.3% of the gap on average, the relaxation energies by 1.5% of their mean and the barriers by 5% of theirs. In narrower gaps those were 1.3%, 7% and 27%, the last mostly in a few cases. Cross-sections typically moved under twofold, but at worst by over 10⁵ (in Ge). By the later, fuller set of those repeats, about one in nine distances between the minima, and one in seven Huang–Rhys factors, moved by 10% or more. Searching 26 crossings in all coordinates changed their barriers by about 20% of their mean, and lowered 5 by over 0.1 eV. In a small cell, VASP's HSE06 repeated 172 sums of the two relaxation energies to 0.3% of their mean in the wider gaps, and to 0.5% in the narrower. In one more it ended in another electronic state, and was 55% higher. A barrier that rests on an extended curve is rough. Searching 61 defects again, with three times the random moves, found a lower state at 7 of their 183 stable charges (4%).", "definitions": "Q is the mass-weighted distance along the straight line from the higher charge's minimum (x = 0) to the lower's (x = 1). A charge's relaxation energy is its energy at the other's structure above its own minimum. Its phonon energy is from the cell's curvature along Q about that minimum, and its Huang–Rhys factor counts the phonons in its relaxation. A barrier on the curves is the least classical energy at which the two states meet, with the carrier at its band's edge. Tunnelling or a crossing off the line can make a real activation energy far lower, and a repulsive centre's field adds to it. Marcus's is (released − λ)²/4λ, for the mean relaxation energy λ, where the two are within twofold. A capture is inverted if it releases more than the final charge's relaxation energy. Light's energies are vertical ones, between the level and that band's edge. They're given where they lie in the gap and both charges keep the carrier on the defect, and don't show that it glows. A width is at half height, for a Gaussian. It takes one vibration along the line for all those in the cell, and so is narrower than they would give wherever soft and stiff ones both take part. A cross-section is for direct capture by many phonons alone, into one final structure, and is the coefficient over √(3kT/m), with the density-of-states mass. It leaves out capture through excited or hydrogen-like states, other vibrations, Auger capture and light, so a real one can be far larger. The carrier is taken to be in its band, though many oxides trap holes by themselves. A host's atom between the sites, with an empty site beside it, has sometimes just swung aside by about 1 Å, with its bonds whole. A small v is a vacancy.", "notes_with_values_in_HSE06_unless_they_name_another_method": ["In this host HSE06 traps a hole with no defect, about 0.29 eV from its band's edge. So a defect binds one only by as much as its level is deeper than that."], "band_gap_eV": {"HSE06": 5.24, "DD-r²SCAN": 6.03, "HISS": 5.89, "r²SCAN": 4.23}, "level_above_valence_band_eV": {"HSE06": 4.87, "DD-r²SCAN": 5.39, "HISS": 5.54, "r²SCAN": 4.1}, "distance_between_the_minima_u½Å": {"HSE06": 2.74, "DD-r²SCAN": 2.71, "HISS": 2.72, "r²SCAN": 2.35}, "longest_move_of_an_atom_Å": {"HSE06": 0.1, "DD-r²SCAN": 0.1, "HISS": 0.1, "r²SCAN": 0.09}, "part_of_each_relaxation_energy_from_ions_beyond_the_cell_eV": 0.31, "states": [{"charge": 1, "net_spin_μB": 0, "structure_in_HSE06": "One F lies on a 6-fold site of O, with 6 La at 2.82 Å and 6 O at 3.08 to 3.09 Å. Only an atom's twelve nearest neighbours are counted, and others may be as near as the last.", "relaxation_energy_eV": {"HSE06": 1.02, "DD-r²SCAN": 1.06, "HISS": 1.08, "r²SCAN": 0.87}, "phonon_energy_meV": {"HSE06": 28, "DD-r²SCAN": 29, "HISS": 30, "r²SCAN": 29}, "Huang_Rhys_factor": {"HSE06": 30.0, "DD-r²SCAN": 31.0, "HISS": 31.0, "r²SCAN": 24.0}}, {"charge": 0, "net_spin_μB": 1, "structure_in_HSE06": "One F lies on a 6-fold site of O, with 6 La at 2.80 to 2.89 Å and 6 O at 3.04 to 3.09 Å. Only an atom's twelve nearest neighbours are counted, and others may be as near as the last.", "relaxation_is_a_rough_one_from_an_extended_curve_in": "HSE06, DD-r²SCAN, HISS and r²SCAN", "relaxation_energy_eV": {"HSE06": 0.86, "DD-r²SCAN": 0.94, "HISS": 0.92, "r²SCAN": 0.62}, "phonon_energy_meV": {"HSE06": 26, "DD-r²SCAN": 28, "HISS": 28, "r²SCAN": 25}, "Huang_Rhys_factor": {"HSE06": 26.0, "DD-r²SCAN": 27.0, "HISS": 27.0, "r²SCAN": 18.0}}], "electron_capture": {"reaction": "F_O(+1) + e⁻ → F_O(0)", "centre": "attractive", "energy_released_eV": {"HSE06": 0.37, "DD-r²SCAN": 0.64, "HISS": 0.35, "r²SCAN": 0.13}, "barrier_rests_on_an_extended_curve_in": "HSE06, DD-r²SCAN, HISS and r²SCAN", "barrier_on_the_curves_eV": {"HSE06": 0.08, "DD-r²SCAN": 0.02, "HISS": 0.09}, "Marcus's_barrier_eV": {"HSE06": 0.09, "DD-r²SCAN": 0.03, "HISS": 0.11, "r²SCAN": 0.13}, "absorbed_light_that_frees_the_carrier_eV": {"HSE06": 1.39, "DD-r²SCAN": 1.7, "HISS": 1.43, "r²SCAN": 1.0}, "doubts_on_the_cross_section": "A value over 4.1e-14 cm² passes what s-wave scattering allows at 300 K, so it only shows that the capture is very fast.", "direct_multiphonon_cross_section_at_300_K_cm²": {"HSE06": 2.2e-14, "DD-r²SCAN": 1.5e-13, "HISS": 1e-14, "r²SCAN": 5.3e-15}, "its_range_among_the_hybrids_in_decades": 1.2, "in_HSE06": {"coupling_eV_per_u½Å": 0.058, "coupling_taken_at": "F_O(0)", "Sommerfeld_factor_at_300_K": 6.4, "coefficient_at_300_K_cm³_per_s": 2.5e-07, "cross_section_cm²": {"150 K": 1.6e-14, "450 K": 2.5e-14}, "its_activation_energy_near_300_K_eV": 0.01}}, "hole_capture": {"reaction": "F_O(0) + h⁺ → F_O(+1)", "centre": "neutral", "energy_released_eV": {"HSE06": 4.87, "DD-r²SCAN": 5.39, "HISS": 5.54, "r²SCAN": 4.1}, "barrier_on_the_curves_eV": {"HSE06": "over 2.5", "DD-r²SCAN": "over 2.5", "HISS": "over 2.5", "r²SCAN": "over 2.5"}, "Marcus's_barrier_eV": {"HSE06": "over 2.5", "DD-r²SCAN": "over 2.5", "HISS": "over 2.5", "r²SCAN": "over 2.5"}, "emitted_light_eV": {"HSE06": 3.85, "DD-r²SCAN": 4.33, "HISS": 4.46, "r²SCAN": 3.23}, "its_width_at_0_K_eV": {"HSE06": 0.48, "DD-r²SCAN": 0.49, "HISS": 0.49, "r²SCAN": 0.46}, "doubts_on_the_cross_section": "In HSE06 the capture releases over three times its relaxation energy, where one vibration gives far too little, and other routes usually take over. The coupling along the line is very weak, as it is where symmetry forbids it, so other vibrations, or a band just past the edge, may carry the capture.", "direct_multiphonon_cross_section_at_300_K_cm²": {"HSE06": "under 1e-24", "DD-r²SCAN": "under 1e-24", "HISS": "under 1e-24", "r²SCAN": "under 1e-24"}, "in_HSE06": {"coupling_eV_per_u½Å": 0.0035, "coupling_taken_at": "F_O(0)", "Sommerfeld_factor_at_300_K": 1.0}}, "agreement_between_methods": {"the_level_lies": {"in the gap's upper half": "HSE06, DD-r²SCAN, HISS and r²SCAN"}, "the_lower_barrier_on_the_curves_is": {"the electron's": "HSE06, DD-r²SCAN, HISS and r²SCAN"}, "the_electron's_capture_is": {"not inverted": "HSE06, DD-r²SCAN, HISS and r²SCAN"}, "the_hole's_capture_is": {"inverted": "HSE06, DD-r²SCAN, HISS and r²SCAN"}, "range_of_λ_among_the_hybrids_as_percent_of_its_mean": 6}, "atoms_in_HSE06": {"orbital_that_takes_the_carrier": "By Löwdin's projections at x = 0.5 and one k-point, which can make like atoms differ, it has 13% on La4 (mostly d), 12% on La7 (mostly d), 11% on La8 (mostly d), 11% on La9 (mostly d), 10% on La11 (mostly d) and 10% on La10 (mostly d), and 36% on the half of the atoms that is furthest from the defect.", "bonds_and_near_distances_that_change_most_Å_from_+1_to_0": ["La8–O15 2.747 → 2.867", "O7–La4 2.705 → 2.814", "O12–La9 2.726 → 2.831", "La7–O11 2.743 → 2.847", "La10–O14 2.736 → 2.835", "O13–La11 2.755 → 2.849"], "columns": "atom | place at x = 0, in Å from the defect's middle | move to x = 1, in Å | moments at x = 0 and 1, in μB", "nearest_atoms": ["F1 | 0.00 0.00 0.00 | 0.02 -0.01 0.01 | 0.00 0.00", "La1 | 2.04 -1.18 1.55 | 0.00 0.00 0.00 | 0.00 0.00", "La2 | 2.04 1.18 -1.55 | -0.01 -0.01 0.00 | 0.00 0.00", "La3 | -2.04 -1.18 1.55 | 0.00 0.00 -0.01 | 0.00 0.01", "La4 | -2.04 1.18 -1.55 | -0.05 -0.03 -0.04 | 0.00 0.13", "La5 | 0.00 2.35 1.55 | 0.00 0.01 -0.01 | 0.00 0.00", "La6 | 0.00 -2.35 -1.56 | 0.03 -0.01 0.00 | 0.00 0.01", "O1 | 1.93 1.11 2.13 | 0.00 0.00 -0.01 | 0.00 0.00", "O2 | -1.93 1.11 2.13 | 0.00 0.00 -0.02 | 0.00 0.00", "O3 | 1.93 -1.11 -2.13 | 0.01 0.00 0.00 | 0.00 0.00", "O4 | -1.93 -1.11 -2.13 | 0.08 -0.03 0.03 | 0.00 0.03", "O5 | 0.00 -2.23 2.13 | 0.00 0.00 0.00 | 0.00 0.00", "O6 | 0.00 2.23 -2.13 | 0.00 0.00 0.02 | 0.00 0.00", "O7 | -1.96 3.39 0.00 | 0.00 0.05 0.03 | 0.00 0.00", "O8 | -1.99 1.15 -3.95 | 0.08 0.06 -0.03 | 0.00 0.03", "La7 | -3.92 -2.27 -1.51 | 0.01 0.06 -0.04 | 0.00 0.12", "O9 | -3.96 2.28 -2.18 | -0.01 0.09 0.03 | 0.00 0.03", "La8 | -1.96 -1.12 -4.60 | -0.05 0.04 0.04 | 0.00 0.12", "O10 | -3.91 -2.26 -3.94 | 0.01 -0.09 -0.03 | 0.00 0.03", "La9 | -5.92 1.14 -1.52 | 0.05 -0.04 -0.04 | 0.00 0.11", "La10 | -3.96 2.28 -4.63 | 0.00 -0.05 0.04 | 0.00 0.11", "O11 | -5.90 -3.41 0.00 | -0.03 -0.03 0.04 | 0.00 0.00", "O12 | -5.90 3.41 0.00 | 0.00 0.04 0.04 | 0.00 0.00", "O13 | -7.87 0.00 -6.15 | -0.04 0.01 -0.02 | 0.00 0.00", "O14 | -1.97 3.41 -6.13 | 0.03 0.03 -0.04 | 0.00 0.00", "O15 | -1.97 -3.41 -6.13 | 0.01 -0.05 -0.04 | 0.00 0.00", "La11 | -5.88 -1.13 -4.61 | 0.05 0.02 0.04 | 0.00 0.11"]}, "curves_in_HSE06": {"columns": "x | Q in u½Å | the cell's energy in eV above its own minimum, of F_O(+1) | of F_O(0). Brackets mark a point that the curve leaves out, as one charge's electrons are changing their state there or before it, and a dash one that wasn't obtained.", "points": ["-1.90 | -5.21 | 2.601 | (2.750)", "-1.40 | -3.83 | 1.401 | (1.603)", "-0.91 | -2.51 | 0.600 | (0.846)", "-0.44 | -1.21 | 0.140 | (0.423)", "0.00 | 0.00 | 0.000 | (0.298)", "0.25 | 0.69 | 0.045 | (0.255)", "0.50 | 1.37 | 0.179 | 0.137", "0.75 | 2.06 | 0.401 | 0.037", "1.00 | 2.74 | 0.712 | 0.000", "1.50 | 4.10 | 1.586 | 0.160", "1.95 | 5.35 | 2.694 | 0.609", "2.43 | 6.66 | 4.157 | 1.404", "2.93 | 8.04 | 6.015 | 2.602"]}, "host_crystal": {"primitive_cell_Å": ["3.9352 0.0000 0.0000", "-1.9676 3.4080 0.0000", "0.0000 0.0000 6.1270"], "supercell_matrix": [[2, 4, 0], [2, -2, 0], [-1, -2, -2]], "nearest_image_Å": 13.6, "means_over_directions_in_r²SCAN": {"optical_permittivity": 4.45, "static_permittivity": 26.2, "mean_longitudinal_optical_phonon_meV": 64}, "masses_of_one_band_and_valley_in_HSE06": {"electron": {"density_of_states": 1.0, "harmonic_mean": 1.0}, "hole": {"density_of_states": 2.3, "harmonic_mean": 1.9}}}, "notes_on_the_results": {"notes_with_values_in_HSE06_unless_they_name_another_method": ["The carrier lies on a few of the host's atoms, with much of it far from the defect. So this is probably the host's own polaron, held at most by the defect's charge and strain."]}, "run_times": ["HSE06 relaxation and search for lower electronic states in our DFT code, 3 runs (120 atoms): 22 to 28 s each on one H100.", "HSE06 in our DFT code: both charges' relaxations, the points of both curves, and the searches for lower electronic states (120 atoms): 175 s on one H100.", "HSE06 relaxation of the perfect supercell, and band edges in the primitive cell, in our DFT code (120 atoms): 19 s on one H200.", "HSE06 electron–phonon couplings with the band edges in our DFT code (120 atoms): 136 s on one H100.", "DD-r²SCAN in our DFT code: both charges' relaxations, the points of both curves, and the searches for lower electronic states (120 atoms): 269 s on one H100.", "DD-r²SCAN relaxation of the perfect supercell, and band edges in the primitive cell, in our DFT code (120 atoms): 15 s on one H100.", "HISS in our DFT code: both charges' relaxations, the points of both curves, and the searches for lower electronic states (120 atoms): 241 s on one H100.", "HISS relaxation of the perfect supercell, and band edges in the primitive cell, in our DFT code (120 atoms): 31 s on one H200.", "r²SCAN in our DFT code: both charges' relaxations, the points of both curves, and the searches for lower electronic states (120 atoms): 1,218 s on 32 vCPUs (AMD EPYC 9755).", "r²SCAN relaxation of the perfect supercell, and band edges in the primitive cell, in our DFT code (120 atoms): 28 s on 32 vCPUs (AMD EPYC 9755)."]}